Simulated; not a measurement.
{"film": "amorphous SiOₓ with x = 1.5", "guest": "Sc", "charge": "+1", "method": "Plane-wave PAW DFT in our DFT code, at Γ, in fixed periodic cells with one added atom of the guest. Many starts were proposed by a learned potential, and r²SCAN found every structure here, with a cutoff of 330 eV, coarse grids and a held total spin. Energies are single points at those structures, with a free spin and the program's search for lower electronic states, in r²SCAN, r²SCAN+rVV10 and PBEsol at 570 eV, and in HSE06 and DD-PBE0 at 510 eV. (The cutoffs are smooth, and the program's warnings quote their upper ends, 10% higher.) Another method may prefer another site, spin or path than r²SCAN's. DD-PBE0 is PBE0 with 1/ε∞ of exact exchange, here 0.39. A full shell with a wide gap was tested for a magnetic state only in r²SCAN. There is no spin–orbit coupling, and no thermal or zero-point term. A cell's highest filled and lowest empty Kohn–Sham levels are given where they lie at the guest, shifted for its images, which can put them outside the gap.", "cells": "The film is modelled by 5 periodic cells, with no surface, which were chosen from 12 for a low energy and a wide gap. Each was built from chosen groups, with no dangling bond, by Wooten, Winer and Weaire's bond switching on our own rough springs, at a chosen 2.2 g/cm³, so its chemistry is assumed, and a deposited film has more defects. The learned potential PET-MAD-S 1.6 then relaxed each, with or without a brief anneal, and kept whichever of 60 or more local disturbances lowered it, and r²SCAN+rVV10 relaxed it to zero stress. This record uses 2 of them.", "check_against_measurements": "This film and charge haven't been checked. In the method's main check, which it missed, singly charged ions' barriers in SiO₂ and As₂Se₃ were about a quarter too low. Six looser comparisons were from 56% too low to 31% too high, and four disputed or doubtful measurements were missed by factors of 2 to 9.", "known_errors": "Cells' barriers scatter by a median 21% of their mean. A missed chain leaves a barrier too high, and a missed site too low. Searched twice as hard from another seed, 11 barriers under 2.8 eV moved by a mean of 7% (37% at worst). Higher ones are usually too high: 11 moved by a mean of 12% (39% at worst), mostly downwards. The RPA, at r²SCAN's structures, differed from 113 full shells' barriers by a mean of 4%, and VASP's r²SCAN from 14 barriers by 1%. In cells four times as large, 9 barriers at charge +1 moved by a mean of 1.4%, and 3 other saddles weren't found again. Real films have rarer and deeper traps, and other defects, than a few small cells do.", "film_alone": {"atoms_in_a_cell": {"Si": 44, "O": 66}, "density_g_per_cm3": 2.22, "r²SCAN_permittivity_at_Γ_as_a_median_of_three_cells": {"static": 4.45, "optical": 2.58}, "gap_at_Γ_eV": {"r²SCAN": 3.25, "r²SCAN+rVV10": 3.2, "PBEsol": 2.83, "HSE06": 4.02, "DD-PBE0": 5.84}}, "definitions": "A cell's barrier is the highest top on the lowest chain of hops found that takes the guest from its lowest site to a site at least 10 Å away, and counts from the lowest site. The search, in r²SCAN, pulled the guest from the low sites in many directions, ran elastic bands between some of them, converged the saddles that mattered, and relaxed to both sides of each. The other methods were run only at the first site and r²SCAN's one or two highest tops, so they can miss their own highest. It's that atom's own barrier, with no field and no other defect. The charge is the whole cell's, and the barrier has no correction for its images. The film's strain energy is that of its atoms as they stand, with the guest taken away, over the untouched film. Its lasting change compares the last site with the first, each emptied and relaxed. Two of the film's atoms count as bonded up to 0.33 Å over their covalent radii's sum, unless both are Si, Ge, B or P and they share two or more N, O or C neighbours. A bond is listed as broken or made only if their distance also changes by over 0.5 Å, and a metal's contacts with metals, Si or Ge aren't listed.", "this_charge's_mean_energy_over_the_stablest_at_mid-gap_eV": {"r²SCAN": 0.0, "HSE06": 0.0}, "mean_barrier_eV": {"r²SCAN": 2.14, "r²SCAN+rVV10": 2.12, "PBEsol": 2.0, "HSE06": 2.28, "DD-PBE0": 2.47}, "methods_spread_percent_of_r²SCAN's": 22, "methods_agree_on_the_cells'_order": true, "rates": {"about": "log₁₀ of the rate a second of such a move, from each method's mean barrier, with an assumed prefactor of 10¹³ a second, no field, and the film and the charge unchanged. An error of 0.2 eV is 1.5 powers of ten at 400 °C.", "100 °C": {"r²SCAN": -15.9, "r²SCAN+rVV10": -15.6, "PBEsol": -14.0, "HSE06": -17.8, "DD-PBE0": -20.4, "r²SCAN's_slowest_and_fastest_cells": [-19.6, -12.2]}, "400 °C": {"r²SCAN": -3.0, "r²SCAN+rVV10": -2.9, "PBEsol": -2.0, "HSE06": -4.1, "DD-PBE0": -5.5, "r²SCAN's_slowest_and_fastest_cells": [-5.1, -1.0]}}, "by_cell": {"cell 1": {"search": "7 paths that a learned potential proposed, 482 pulls (57 of them drawing together atoms of the film that had lost a bond) and 18 bands met 195 sites and 51 converged saddles, in 21,407 force calls, of which the last 4,002 gained little or nothing.", "barrier_eV": {"r²SCAN": 2.41, "r²SCAN+rVV10": 2.41, "PBEsol": 2.22, "HSE06": 2.54, "DD-PBE0": 2.64}, "r²SCAN": {"lowest_site": {"film's_bonds_changed": {"broken": {"Si–O": 1}}, "neighbours_Å": "O 1.85, O 2.11, O 2.13, O 2.15, O 2.29, O 2.47", "cell's_moment_μB": 0, "lowest_empty_level": {"over_the_film's_valence_edge_eV": 2.32, "share_on_the_guest": 0.77}, "film's_strain_energy_eV": 9.22, "atoms_within_3.6_Å_of_the_guest_xyz": "O 0.04 -0.67 1.72; O -2.06 0.44 -0.04; O -0.40 0.97 -1.86; O -0.31 2.11 0.32; O 1.57 -1.21 -1.14; O -1.04 -2.07 -0.86; Si -1.64 1.93 -0.96; Si -0.29 0.05 -3.22; Si 2.26 -2.33 -0.11; O 1.01 -3.23 0.37; Si -0.59 -3.35 0.10; Si -0.27 -0.98 3.26; O 2.84 -1.55 1.16; Si -3.45 -0.45 0.07; Si 1.69 -1.19 -2.85"}, "highest_top": {"distance_from_the_lowest_site_Å": 8.3, "film's_bonds_changed_since_then": {"broken": {"Si–O": 2}, "made": {"Si–Si": 1, "Si–O": 2}}, "neighbours_Å": "O 1.78, O 2.18, O 2.36, O 2.36, O 2.48, O 2.72, O 2.84", "cell's_moment_μB": 0, "lowest_empty_level": {"over_the_film's_valence_edge_eV": 2.16, "share_on_the_guest": 0.73}, "film's_strain_energy_eV": 9.55}, "hops": [{"top_eV": 2.15, "neighbours_at_the_top_Å": "O 1.88, O 1.96, O 2.23, O 2.29, O 2.32", "next_site_eV": 1.51, "neighbours_there_Å": "O 1.71, O 2.31, O 2.39, O 2.59, O 2.66", "guest_moves_Å": 3.3, "film's_largest_move_Å": 2.4, "lesser_sites_passed": 2}, {"top_eV": 2.27, "neighbours_at_the_top_Å": "O 1.77, O 2.17, O 2.27, O 2.60, O 2.61", "next_site_eV": 0.59, "neighbours_there_Å": "O 1.86, O 1.88, O 2.24, O 2.42, O 2.43", "guest_moves_Å": 3.9, "film's_largest_move_Å": 3.6, "lesser_sites_passed": 3}, {"top_eV": 1.98, "neighbours_at_the_top_Å": "O 1.72, O 2.24, O 2.26, O 2.41, O 2.61, O 2.79", "next_site_eV": 1.57, "neighbours_there_Å": "O 1.78, O 2.24, O 2.24, O 2.28, O 2.36, O 2.48", "guest_moves_Å": 2.2, "film's_largest_move_Å": 2.9, "lesser_sites_passed": 4}, {"top_eV": 1.97, "top_is": "the highest point of a pull or a band, as no saddle converged", "neighbours_at_the_top_Å": "O 1.71, O 2.19, O 2.25, O 2.54, O 2.82", "next_site_eV": 1.36, "neighbours_there_Å": "O 1.78, O 2.14, O 2.30, O 2.38, O 2.57, O 2.91", "guest_moves_Å": 2.2, "film's_largest_move_Å": 3.1, "lesser_sites_passed": 1}, {"top_eV": 1.96, "neighbours_at_the_top_Å": "O 1.69, O 2.20, O 2.21, O 2.74, O 2.85", "next_site_eV": 1.74, "neighbours_there_Å": "O 1.70, O 2.20, O 2.35, O 2.43, O 2.45", "guest_moves_Å": 1.4, "film's_largest_move_Å": 1.7, "lesser_sites_passed": 1}, {"top_eV": 2.41, "neighbours_at_the_top_Å": "O 1.78, O 2.18, O 2.36, O 2.36, O 2.48, O 2.72, O 2.84", "next_site_eV": 0.65, "neighbours_there_Å": "O 1.91, O 1.91, O 2.25, O 2.28, O 2.37", "guest_moves_Å": 4.2, "film's_largest_move_Å": 3.8, "lesser_sites_passed": 1}], "film's_bonds_changed_at_the_end": {"broken": {"Si–O": 3}, "made": {"Si–Si": 1, "Si–O": 2}}, "lasting_change_in_the_film_eV": 1.05}}, "cell 2": {"search": "7 paths that a learned potential proposed, 670 pulls (117 of them drawing together atoms of the film that had lost a bond) and 18 bands met 290 sites and 76 converged saddles, in 30,302 force calls, of which the last 4,068 gained little or nothing.", "barrier_eV": {"r²SCAN+rVV10": 1.84, "PBEsol": 1.78, "HSE06": 2.02, "DD-PBE0": 2.3}, "r²SCAN": {"lowest_site": {"film's_bonds_changed": {"broken": {"Si–O": 4, "Si–Si": 1}, "made": {"Si–Si": 1, "Si–O": 3}}, "neighbours_Å": "O 1.90, O 2.22, O 2.24, O 2.31, Si 2.75", "cell's_moment_μB": 0, "highest_filled_level": {"over_the_film's_valence_edge_eV": -0.47, "share_on_the_guest": 0.23}, "lowest_empty_level": {"over_the_film's_valence_edge_eV": 1.56, "share_on_the_guest": 0.61}, "film's_strain_energy_eV": 4.66, "atoms_within_3.6_Å_of_the_guest_xyz": "O -1.25 0.61 -1.30; O 2.05 0.54 -0.67; O -1.32 1.51 1.00; O 1.71 -1.13 1.08; Si -2.19 1.59 -0.45; Si -1.53 -2.18 -0.72; Si 2.93 -0.73 -0.02; Si -1.17 2.00 2.60; O -0.93 0.59 3.34; Si 2.73 2.03 -1.02; O 1.48 2.70 -1.78"}, "highest_top": {"distance_from_the_lowest_site_Å": 1.3, "film's_bonds_changed_since_then": {"broken": {"Si–O": 2}, "made": {"Si–O": 2}}, "neighbours_Å": "O 1.77, O 2.11, O 2.21, O 2.54, O 2.95, O 2.96", "cell's_moment_μB": 0, "lowest_empty_level": {"over_the_film's_valence_edge_eV": 1.49, "share_on_the_guest": 0.53}, "film's_strain_energy_eV": 7.4, "atoms_within_3.6_Å_of_the_guest_xyz": "O 1.23 1.05 0.72; O 1.03 -1.83 0.18; O -1.96 0.97 0.26; O -1.92 -1.11 -1.23; Si 2.32 -1.33 -0.89; O -1.61 -0.16 2.47; O 0.88 1.34 -2.48; Si -2.78 0.31 -1.03; Si 2.31 0.97 -1.74; Si -1.99 1.33 1.91; O -0.81 2.38 2.16; Si 1.08 -2.80 1.61; O 1.22 -1.78 2.85"}, "hops": [{"top_eV": 1.33, "neighbours_at_the_top_Å": "O 2.21, O 2.37, O 2.54, O 2.68, O 2.74", "next_site_eV": 1.0, "neighbours_there_Å": "O 2.25, O 2.31, O 2.37, O 2.37, Si 2.65, O 2.86, O 2.94, O 2.94", "guest_moves_Å": 3.1, "film's_largest_move_Å": 1.2, "lesser_sites_passed": 2}, {"top_eV": 1.86, "neighbours_at_the_top_Å": "O 1.98, O 2.14, O 2.20, O 2.72", "next_site_eV": 1.48, "neighbours_there_Å": "O 1.91, O 2.26, O 2.35, O 2.40, Si 2.51, O 2.58", "guest_moves_Å": 2.9, "film's_largest_move_Å": 1.8, "lesser_sites_passed": 1}, {"neighbours_at_the_top_Å": "O 1.77, O 2.11, O 2.21, O 2.54, O 2.95, O 2.96", "next_site_eV": 0.77, "neighbours_there_Å": "O 1.78, O 2.17, O 2.19, O 2.27, O 2.29, O 2.38", "guest_moves_Å": 3.0, "film's_largest_move_Å": 1.8, "lesser_sites_passed": 3}, {"top_eV": 1.81, "neighbours_at_the_top_Å": "O 1.79, O 2.18, O 2.24, O 2.45, O 2.66, O 2.77", "next_site_eV": 0.81, "neighbours_there_Å": "O 1.76, O 2.21, O 2.24, O 2.28, O 2.29, O 2.85", "guest_moves_Å": 4.3, "film's_largest_move_Å": 3.4, "lesser_sites_passed": 4}, {"top_eV": 1.6, "neighbours_at_the_top_Å": "O 1.83, O 2.17, O 2.21, O 2.23, O 2.49, O 2.49", "next_site_eV": 0.63, "neighbours_there_Å": "O 1.88, O 1.89, O 2.30, O 2.32, O 2.36", "guest_moves_Å": 3.6, "film's_largest_move_Å": 1.0, "lesser_sites_passed": 3}, {"top_eV": 1.84, "neighbours_at_the_top_Å": "O 1.86, O 2.21, O 2.43, Si 2.73, O 2.87, O 2.95", "next_site_eV": 1.53, "neighbours_there_Å": "O 1.79, O 2.18, O 2.28, O 2.28, O 2.28, O 2.38", "guest_moves_Å": 4.6, "film's_largest_move_Å": 1.7, "lesser_sites_passed": 6}], "film's_bonds_changed_at_the_end": {"broken": {"Si–O": 3}, "made": {"Si–O": 3, "Si–Si": 1}}, "lasting_change_in_the_film_eV": 0.94}}}, "doubts": ["Some of these results are doubtful; see the notes after them."], "notes_on_the_results": {"doubts": ["In cell 1 the guest leaves the film damaged, so a lower way probably exists, which may be a collective one.", "In cell 2 the guest leaves the film damaged, so a lower way probably exists, which may be a collective one."]}, "run_times": ["further relaxations at one charge, in r²SCAN at the searches' cutoff, in our DFT code, 2 runs (111 atoms): 98 to 127 s each on one H100.", "a stretch of the search for hops, in r²SCAN at the searches' cutoff, in our DFT code, 8 runs (111 atoms): 362 to 1,324 s each on one H100.", "searches for saddles and their ends with a learned potential, and not DFT, 4 runs (111 atoms): 490 to 575 s each on one shared H100.", "saddles from proposed paths, in r²SCAN at the searches' cutoff, in our DFT code, 2 runs (111 atoms): 169 to 189 s each on one H100.", "bands that could complete a lower chain, in r²SCAN at the searches' cutoff, in our DFT code, 4 runs (111 atoms): 63 to 74 s each on one H100.", "single points in r²SCAN, with the search for lower states, in our DFT code, 8 runs (110 to 111 atoms): 82 to 1,015 s each on 8 vCPUs (AMD EPYC 9755).", "single points in r²SCAN, then r²SCAN+rVV10, then PBEsol, with the search for lower states, in our DFT code, 6 runs (111 atoms): 182 to 531 s each on 8 vCPUs (AMD EPYC 9755).", "single points in HSE06, then DD-PBE0, with the search for lower states, in our DFT code, 6 runs (111 atoms): 26 to 52 s each on one H100.", "relaxations of the film with the guest taken out, in r²SCAN at the searches' cutoff, in our DFT code, 2 runs (110 atoms): 312 to 508 s each on 4 vCPUs (AMD EPYC 9755)."]}